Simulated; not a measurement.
{"material": "amorphous Sn₄₅Ga₃₈In₁₇ oxide", "family": "amorphous oxide semiconductors", "design": {"base": "Sn", "second": "In", "second_percent": 17, "third": "Ga", "third_percent": 38, "fourth": null, "fourth_percent": 0}, "nominal_atomic_percent": {"Ga": 13.94, "In": 6.24, "O": 63.3, "Sn": 16.51}, "method": "One cell of this glass, which learned potentials quenched from the melt and DFT then relaxed. One cell's values scatter about the glass's. Springs kept the hot anions from pairing. So fast a quench leaves more disorder than a real glass has, and the composition may really crystallise or unmix. VASP then calculated the cells in r²SCAN+rVV10 at one k-point, without spin. A cell counts as relaxed if no force is over 0.15 eV/Å. A learned potential proposes how the ions follow a strain or a field, and directions in which it slides are pinned. That can leave one cell's modulus a fifth too high. The moduli are Voigt's averages, an upper bound. Neighbours are counted within 1.32 times the cation's usual distance to its three nearest anions, and their means are over the cations. The mean bond length averages each kind of bond's median. The formation energy is from the elements' crystals and molecules, whose runs had their own cutoff and k-meshes, with no correction. The electrons' responses are plain r²SCAN's. ε∞ is from our DFT code, by perturbation theory on a 3×3×3 mesh, with the cells as VASP had relaxed them. The ions' part of κ is VASP's, with Born charges from a finite field at one k-point. The spectrum is VASP's, of independent electrons on a 3×3×3 mesh, with the empty bands raised by HSE06's shift. Tauc's line is fitted where α is 30,000 to 200,000 per cm, and no gap is given where it ends well below the cells' lowest transitions. The index is at 633 nm, from our DFT code's ε∞, with that spectrum's dispersion.", "check_against_measurements": {"summary": "Against measurements on dense films and bulk glasses of oxides and oxynitrides, this method's mean error, and its root-mean-square error in a change, were: density 1% low and 5% (45 cases); Young's modulus 18% low and 21% (29 cases); index 1% high and 3% (34 cases); dielectric constant κ 3% low and 37% (76 cases); Tauc gap 13% low and 23% (31 cases, and 1 with no value). Over amorphous materials of all sorts, they were 1% high and 2% for 50 bond lengths, and 1% high and 13% for 53 coordination numbers. No formation energy or thermal conductivity was compared. Those cases had ε∞ from VASP's finite field at one k-point, so the index and κ with our DFT code's ε∞ haven't been compared with measurements.", "properties": {"density": {"bar": "met", "least_change_taken_as_resolved": "12%"}, "Young's modulus": {"bar": "missed, with an error in a change of 21% (23% among films), against a bar of 11% and 64% for predicting no change", "least_change_taken_as_resolved": "26%"}, "refractive index": {"bar": "missed, with an error in a change of 4.1% among films, against a bar of 3.5% and 19% for predicting no change", "least_change_taken_as_resolved": "7%"}, "dielectric constant κ": {"bar": "missed, with an error in a change of 37% (45% among films), against a bar of 15% and 90% for predicting no change", "least_change_taken_as_resolved": "57%"}, "mean bond length": {"bar": "missed, with an error in a change of 2.7% among films, against a bar of 2% and 22% for predicting no change", "least_change_taken_as_resolved": "4%"}, "mean coordination number": {"bar": "missed, with an error in a change of 13% (15% among films), against a bar of 10% and 69% for predicting no change", "least_change_taken_as_resolved": "17%"}}}, "atoms_in_the_cell": {"Ga": 14, "In": 6, "O": 62, "Sn": 16}, "density_g_per_cm3": 6.264, "youngs_modulus_gpa": 128.472, "mean_coordination": 5.444, "mean_bond_length_angstrom": 2.032, "formation_energy_ev_per_atom": -1.849, "static_dielectric_constant": 13.661, "refractive_index": 2.076, "bulk_modulus_gpa": 105.975, "shear_modulus_gpa": 49.49, "electronic_dielectric_constant": 4.127, "hse06_gap_between_levels_at_gamma_ev": 2.624, "failures": [], "structure_from_the_learned_potential": {"cubic_cell_side_angstrom": 10.675, "positions_angstrom": {"Ga": [[3.48, 5.018, 5.204], [9.568, 7.272, 7.687], [5.257, 5.532, 2.548], [2.8, 5.274, 0.246], [7.01, 5.457, 10.292], [1.129, 7.343, 5.638], [10.551, 0.564, 2.591], [9.854, 4.205, 8.808], [4.352, 7.901, 3.836], [10.24, 9.205, 10.598], [6.215, 3.196, 4.892], [2.19, 6.102, 7.982], [7.318, 8.594, 9.416], [4.323, 9.941, 1.687]], "In": [[9.805, 10.156, 5.514], [5.089, 0.338, 8.426], [8.346, 1.086, 10.545], [2.267, 1.247, 0.733], [5.233, 3.155, 0.805], [9.129, 7.514, 3.938]], "O": [[5.539, 1.531, 4.499], [9.7, 0.157, 7.704], [10.43, 1.215, 4.365], [0.536, 8.032, 1.054], [7.773, 8.068, 7.717], [3.539, 4.726, 8.131], [5.004, 10.403, 6.387], [3.515, 10.152, 10.615], [6.194, 5.903, 8.197], [3.588, 7.66, 7.64], [4.4, 2.292, 8.226], [2.587, 0.912, 4.696], [3.887, 6.06, 3.782], [2.497, 6.751, 9.823], [3.136, 3.344, 10.609], [4.672, 9.827, 3.638], [7.056, 0.862, 8.808], [0.64, 7.012, 3.823], [1.387, 1.628, 9.614], [9.797, 2.8, 6.473], [4.213, 1.315, 1.717], [6.012, 9.865, 1.03], [2.793, 3.37, 4.828], [1.674, 2.013, 7.148], [2.123, 5.788, 6.095], [0.22, 4.097, 4.535], [7.86, 0.328, 5.819], [7.625, 9.247, 3.605], [8.797, 7.499, 1.872], [8.146, 5.942, 4.803], [1.111, 10.087, 6.339], [8.929, 5.012, 10.287], [5.84, 7.266, 2.764], [9.707, 7.523, 9.648], [2.037, 2.658, 2.426], [8.343, 9.601, 10.512], [10.334, 9.484, 3.476], [9.586, 5.102, 2.297], [2.602, 8.444, 4.835], [1.024, 4.516, 8.802], [3.031, 10.345, 8.014], [0.825, 7.331, 7.526], [7.908, 3.318, 4.155], [10.136, 0.275, 0.767], [3.305, 8.329, 2.16], [6.229, 3.861, 9.732], [1.038, 9.464, 9.461], [5.136, 4.433, 5.835], [7.069, 3.144, 6.74], [7.179, 2.18, 1.2], [6.859, 4.897, 1.516], [6.857, 7.251, 10.625], [4.451, 5.278, 0.925], [1.652, 10.607, 2.229], [1.142, 5.252, 1.076], [5.144, 3.652, 3.103], [5.534, 8.97, 8.85], [9.126, 2.532, 9.088], [5.614, 8.075, 5.396], [9.846, 8.065, 5.872], [9.952, 2.506, 2.036], [9.334, 5.369, 7.415]], "Sn": [[3.775, 2.086, 3.564], [0.966, 0.297, 8.15], [2.507, 3.075, 8.679], [3.082, 10.079, 5.906], [10.033, 6.384, 0.675], [7.077, 8.422, 1.727], [5.485, 4.042, 7.846], [2.97, 8.678, 9.346], [6.287, 10.207, 4.803], [8.211, 3.584, 2.189], [9.055, 4.431, 5.574], [1.043, 2.373, 5.32], [1.418, 8.612, 2.786], [8.32, 1.633, 7.405], [5.673, 7.6, 7.299], [0.582, 3.997, 2.552]]}}, "structure_relaxed_by_dft": {"cubic_cell_side_angstrom": 10.649, "positions_angstrom": {"Ga": [[3.471, 5.015, 5.197], [9.542, 7.258, 7.662], [5.253, 5.522, 2.53], [2.799, 5.252, 0.227], [6.985, 5.444, 10.26], [1.115, 7.327, 5.624], [10.529, 0.568, 2.58], [9.838, 4.187, 8.797], [4.349, 7.88, 3.821], [10.219, 9.187, 10.568], [6.202, 3.203, 4.866], [2.18, 6.087, 7.965], [7.309, 8.575, 9.392], [4.297, 9.928, 1.681]], "In": [[9.764, 10.125, 5.48], [5.068, 0.329, 8.436], [8.323, 1.081, 10.532], [2.239, 1.259, 0.726], [5.225, 3.128, 0.8], [9.095, 7.46, 3.923]], "O": [[5.524, 1.526, 4.498], [9.659, 0.123, 7.716], [10.392, 1.218, 4.346], [0.544, 8.01, 1.046], [7.747, 8.057, 7.68], [3.544, 4.716, 8.117], [4.997, 10.371, 6.384], [3.515, 10.154, 10.563], [6.18, 5.889, 8.213], [3.58, 7.635, 7.601], [4.395, 2.279, 8.188], [2.571, 0.903, 4.677], [3.864, 6.043, 3.753], [2.495, 6.745, 9.801], [3.133, 3.316, 10.577], [4.644, 9.815, 3.639], [7.038, 0.838, 8.799], [0.637, 6.968, 3.792], [1.365, 1.634, 9.582], [9.787, 2.771, 6.475], [4.197, 1.313, 1.712], [5.993, 9.874, 1.027], [2.798, 3.356, 4.837], [1.673, 2.005, 7.124], [2.089, 5.757, 6.08], [0.212, 4.096, 4.54], [7.838, 0.334, 5.813], [7.613, 9.26, 3.594], [8.775, 7.485, 1.867], [8.095, 5.924, 4.839], [1.088, 10.064, 6.307], [8.909, 4.992, 10.274], [5.845, 7.259, 2.751], [9.662, 7.51, 9.619], [2.033, 2.669, 2.43], [8.313, 9.576, 10.531], [10.306, 9.458, 3.448], [9.559, 5.112, 2.314], [2.586, 8.419, 4.817], [1.035, 4.508, 8.783], [3.012, 10.325, 7.981], [0.823, 7.338, 7.522], [7.905, 3.305, 4.139], [10.144, 0.294, 0.745], [3.304, 8.302, 2.131], [6.23, 3.815, 9.708], [1.042, 9.439, 9.433], [5.14, 4.452, 5.829], [7.078, 3.149, 6.725], [7.161, 2.151, 1.227], [6.853, 4.887, 1.513], [6.83, 7.241, 10.61], [4.46, 5.254, 0.896], [1.664, 10.583, 2.228], [1.136, 5.234, 1.055], [5.136, 3.643, 3.103], [5.507, 8.934, 8.837], [9.108, 2.514, 9.085], [5.61, 8.048, 5.373], [9.812, 8.032, 5.844], [9.95, 2.522, 2.017], [9.313, 5.349, 7.403]], "Sn": [[3.766, 2.079, 3.558], [0.95, 0.297, 8.125], [2.508, 3.06, 8.645], [3.072, 10.055, 5.886], [10.005, 6.374, 0.673], [7.069, 8.432, 1.712], [5.485, 4.027, 7.83], [2.964, 8.663, 9.308], [6.269, 10.193, 4.796], [8.205, 3.577, 2.175], [9.016, 4.399, 5.58], [1.038, 2.365, 5.303], [1.419, 8.587, 2.778], [8.302, 1.614, 7.402], [5.661, 7.576, 7.279], [0.592, 4.021, 2.564]]}}, "run_times": ["r²SCAN response to a field in our DFT code, 4 runs (98 to 101 atoms): 26 to 31 s each on one H100."]}